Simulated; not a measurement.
{"fragment": "SiH2Cl", "formula": "SiH2Cl", "covered_by": "Si*, 20 in the cell, or 12.6 a nm²", "face": "MnP-type RhSi(011)", "about": "Part of a network of reactions for the thermal atomic layer deposition of RhSi on itself. The slab was cut from the crystal at rev-vdW-DF2's lattice (a = 5.570, b = 3.107, c = 6.393 Å), and is 7.0 Å thick, with its lowest 50% of atoms held and Si outermost. In rev-vdW-DF2 it had the lowest surface energy of 38 endings of 9 low-index faces that aren't polar, each in its smallest cell, at chemical potentials midway between those of the film's equilibria with its two neighbouring solids. In rev-vdW-DF2's tests of this slab with Cl, CO and an adatom, a finer k-mesh than the energies' moved an energy of adsorption by up to 0.02 eV (1.2%), and more held layers by 0.05 eV (3.8%), where the percentages are of those energies' mean size. The film is taken to be this form of the crystal, though it may grow in another, or be amorphous.", "method": "Plane-wave PAW DFT in our DFT code. rev-vdW-DF2 made the structures and vibrations, from starts that learned potentials proposed, and r²SCAN+rVV10, optB88-vdW and RPBE are single points on those structures. optB88-vdW is close kin to rev-vdW-DF2, so their agreement shows little. RPBE has no dispersion, so it binds large fragments too weakly, to the slab and to each other. A star marks what is adsorbed. Energies are electronic, with no zero-point energy unless they say so. PET-MAD ran with D3 dispersion. The slab is Rh48Si48, with its lowest 48 atoms held, in a cell of 1.58 nm² by 25 Å, with a dipole correction. Its k-mesh is 2×2 shifted for structures and 2×2 shifted for energies, which are extrapolated from a Gaussian smearing of 0.2 eV. Each energy had a search for lower electronic states. rev-vdW-DF2's also tested for a magnet, and the other methods have spin only where it found one. In a bond or a structure the slab's atoms are marked (s) and the layer's (l), and z is from the slab's highest atom under the layer alone. Atoms count as bonded within 1.22 times the sum of their covalent radii plus 0.1 Å, and hollows of different stacking aren't told apart. Wavenumbers are with the slab held still, so by the reduced mass the stretch of a bond to one of its atoms is too low, by up to about half where that atom is much the lighter. The layer is held still too, so the stretch of a heavy atom's bond to one of its light atoms can be several times too low. The layer serves as the surface. Its atoms stay near their places in the lowest arrangement found in which all touch the slab, and none of the slab's moves by over about 1.8 Å. Each energy is taken against that layer alone. Whatever the equation names is added to the whole layer. Whether such a layer would form, or last at a process's temperature, isn't tested here.", "the_layer_alone_in_rev-vdW-DF2": {"copies_by_their_bonds": {"Si to 2 Rh and 1 Si": 8, "Si to 1 Rh and 1 Si": 7, "Si to 1 Si": 3, "Si to 2 Rh": 1, "Si to 1 Rh and 2 Si": 1}, "contacts_of_bonding_length_between_copies": {"Si–Si": 27}}, "known_errors": ["Against 9 binding energies of H, O and small molecules on Ru, Rh and Ir, derived from measurements, the mean absolute error was 0.33 eV (29% of the mean size) in rev-vdW-DF2, 0.49 (43%) in r²SCAN+rVV10, 0.33 (29%) in optB88-vdW and 0.29 (25%) in RPBE. In rev-vdW-DF2, all of them were too strong. RPBE's error is mostly that of NH₃ and two alkanes, which it binds too weakly or not at all. In rev-vdW-DF2, 7 differences between them of over 0.2 eV (0.61 on average) were 25% off, and 100% had the right sign. So rev-vdW-DF2 missed our pass mark (0.2 eV and 25%, with differences under 50% off and 85% right in sign). Trends between faces are barely tested. No measured case had a halogen, a precursor or a large ligand, or was on Mo or a compound.", "That check is of clean faces. Among spectators only two values were checked, water's binding among O on Ru and CO's barrier to burning among O on Rh (with 0.44 of a layer, against the measured 0.5), and the mean absolute error was 0.18 eV (20% of the mean size) in rev-vdW-DF2, 0.33 (37%) in r²SCAN+rVV10, 0.18 (21%) in optB88-vdW and 0.27 (30%) in RPBE. These are too few for a pass.", "A lower arrangement may exist. A fragment that is no step's reactant has seldom had such a start.", "Of 161 random states and tops on covered faces, a search twice as long from another seed found one lower by over 0.1 eV for 29 (18%), by 1.12 eV at most, and only a higher one for 25. It found one for 1 of the 2 that had none.", "In 14 random cases with no spin in the narrower cells, VASP's r²SCAN+rVV10 gave the saddles' heights over their two ends within 0.008 eV of this program's on average (1.0% of their mean size), and 0.04 eV at worst."], "search": "The learned potential PET-MAD relaxed 40 starts, and then 16 changes to the lowest. Another learned potential relaxed the lowest again, with more starts. DFT relaxed 5 of the proposed structures.", "reaction": "SiH4(g) + HCl(g) → SiH2Cl* + 1.5 H2(g)", "its_energy_eV": {"covered": {"rev-vdW-DF2": -1.51, "r²SCAN+rVV10": -1.62, "optB88-vdW": -1.59, "RPBE": -0.95, "range": "0.67 eV, 47% of their mean size (0.11 eV without RPBE)", "signs": "agree"}, "clean": {"rev-vdW-DF2": -2.17, "r²SCAN+rVV10": -2.31, "optB88-vdW": -2.09, "RPBE": -1.35}}, "rise_from_the_clean_face_eV": {"rev-vdW-DF2": 0.65, "r²SCAN+rVV10": 0.68, "optB88-vdW": 0.5, "RPBE": 0.39, "range": "0.29 eV, 52% of their mean size (0.18 eV without RPBE)", "signs": "agree"}, "in_rev-vdW-DF2": {"bonded": "Si to 1 Si", "bonded_on_the_clean_face": "Si to 2 Rh; H to 1 Rh; Cl to 1 Si", "bonds_to_the_slab_Å": {"Si1–Si(l)": [2.35]}, "own_bonds_Å": {"Si1–H2": 1.49, "Si1–H3": 1.49, "Si1–Cl4": 2.09}, "bader_charge_e": -0.04, "bader_charges_e": {"Si1": 1.99, "H2": -0.64, "H3": -0.63, "Cl4": -0.76}, "work_function_eV": {"the_layer_alone": 4.66, "with_it": 4.68}, "wavenumbers_cm-1": "24 38 64 106 283 421 494 655 748 885 2130 2155", "structure_Å": "Si1 0.00 0.00 3.78; H2 0.62 1.36 3.80; H3 0.63 -0.87 4.81; Cl4 -2.01 0.21 4.29; Si(l) 0.09 -0.95 1.63"}, "doubts": ["Some of these results are doubtful; see the notes after them."], "notes_on_the_results": {"doubts": ["In rev-vdW-DF2 1 of 5 starts of SiH2Cl* on the clean face didn't stay as they were. The lowest of those became SiH2* + Cl*, 0.11 eV below the given state, which may be short-lived."]}, "run_times": ["a search for a fragment's layers with the learned potential PET-MAD (132 atoms): 6,828 s on 16 vCPUs (AMD EPYC).", "anneals by molecular dynamics, and relaxations with a learned potential, and not DFT (116 atoms): 104 s on one shared H100.", "relaxations with a learned potential, and not DFT, 2 runs (116 to 120 atoms): 1 to 7 s each on one shared H100.", "rev-vdW-DF2 relaxation of a slab in our DFT code, 9 runs (116 to 120 atoms): 104 to 279 s each on 16 vCPUs (AMD EPYC, Intel Xeon).", "rev-vdW-DF2 single point on a slab in our DFT code, with a search for lower electronic states, 4 runs (116 to 120 atoms): 42 to 415 s each on 16 vCPUs (AMD EPYC, Intel Xeon).", "a search for a fragment's poses with the learned potential PET-MAD (120 atoms): 231 s on 16 vCPUs (Intel Xeon).", "r²SCAN+rVV10 single point on a slab in our DFT code, with a search for lower electronic states, 2 runs (116 to 120 atoms): 243 to 471 s each on 16 vCPUs (AMD EPYC, Intel Xeon).", "optB88-vdW single point on a slab in our DFT code, with a search for lower electronic states, 2 runs (116 to 120 atoms): 40 to 49 s each on 16 vCPUs (AMD EPYC).", "RPBE single point on a slab in our DFT code, with a search for lower electronic states, 2 runs (116 to 120 atoms): 30 to 36 s each on 16 vCPUs (AMD EPYC).", "rev-vdW-DF2 force constants of an adsorbate by finite differences in our DFT code (120 atoms): 781 s on 16 vCPUs (Intel Xeon)."]}